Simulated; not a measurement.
{"formula": "Rb5CuO2Te", "space_group": "P4/mmm", "property": "lattice thermal conductivity", "of": {"temperature_K": 600}, "method": {"name": "the phonons' Boltzmann equation with three-phonon, four-phonon and isotope scattering, and wave-like tunnelling between branches, on forces from r²SCAN+rVV10", "program": "The DFT code, phono3py 4.13 and FourPhonon 1.3, with our own scripts for the force constants", "known_error": "In our tests near 300 K, some in PBEsol, crystals that were too anharmonic for this method or had imaginary modes came out at 0.3 to 4 times the measured value."}, "notes": ["The crystal is taken as perfectly ordered, and any mixing of its elements on one kind of site, as in a solid solution, would usually lower the conductivity, and greatly if their masses differ widely.", "An element's sites are numbered in the order in which the structure lists them.", "Wavevectors q are in the reciprocal axes of the conventional cell.", "The values leave out spin–orbit coupling.", "The remaining notes are on the crystal's structure and ground state.", "r²SCAN+rVV10 puts Cu's and Ag's filled d levels too high, so such a compound's gap is typically 0.6 to 1.1 eV too narrow, and can close."], "caution": "Some of these results are doubtful; see the notes after them.", "structure": {"cell": {"a": 5.614, "c": 9.153}, "sites": [["Rb", "1a", 0, 0, 0], ["Rb", "4i", 0, 0.5, 0.2701], ["Cu", "1b", 0, 0, 0.5], ["O", "2g", 0, 0, 0.3052], ["Te", "1c", 0.5, 0.5, 0]], "relaxed_in": "r²SCAN+rVV10", "starting_structure": "a calculated one from the Alexandria database"}, "values": {"conductivity_W_per_m_K": null}, "ground_state": {"method": "r²SCAN+rVV10", "program": "dft", "energy_above_hull_meV_per_atom": 0, "magnetic_order": "none"}, "notes_on_the_results": {"notes": ["The conductivity isn't settled, since in displacements as large as thermal motion's at 600 K the cubic forces are 38.2% of the harmonic ones, and we trust force constants of the lattice at rest only up to 30%. The fitted force constants give no imaginary phonon.", "Its phonons' widths are on average 13.2% of their frequencies, where we trust this perturbation theory only up to 8%. Without four-phonon scattering, whose calculated rates are unsure once they are so high, the mean width would be 8.2%. The solution itself came to 0.56 W/(m K), as a mean over directions. That and the figures below may be far off, and count as no values. In our tests, crystals that were too anharmonic mostly came out at 0.4 to 0.9 times their measured conductivities, but CuI at 4 times. The force constants were fitted to the forces in 86 randomly displaced supercells, with Born charges found by perturbation theory with r²SCAN.", "By direction, the solution came to 0.57 W/(m K) in the plane of a and b, and 0.53 along c.", "The heat capacity is 1.27 MJ/(m³ K). In displacements as large as classical thermal motion's, the cubic forces are 38% of the harmonic ones. The strongest bonds set that figure, which says little of a loosely held atom. Over all the modes, most of which carry little heat, the phonons' widths are on average 13.2% of their frequencies, and would be 8.2% without four-phonon scattering. Four-phonon collisions make 26% of the scattering of those that carry the heat.", "Half of the heat is carried by phonons below 25 cm⁻¹, and nine tenths below 91, in a spectrum that reaches 672 and whose widest gap runs from 284 to 599. Half is carried by free paths of over 8.3 nm, in modes that hold 0.93% of the heat capacity. Half is carried by phonons that are faster than 1.4 km/s, and half by those that live longer than 4.7 ps. These medians follow whichever modes still carry the heat, so more scattering can raise them.", "By frequency, in steps of 20 cm⁻¹ from zero, the shares of the heat are 38, 30, 10, 11, 4, 2 and 1%, with 4% above 140. By branch, counted from the lowest at each wavevector, the first 6 carry 31, 21, 18, 1, 2 and 2%, and the other 21 together 25%.", "These are the 8 modes with the largest shares of the heat on this mesh of 1,183 wavevectors, each with its number of equivalent wavevectors, its frequency, speed and lifetime, and their joint share: branch 1 at q = (1/13, 0, 0), ×4, 6 cm⁻¹, 1.4 km/s, 140 ps, 5.4%; branch 3 at q = (1/13, 0, 1/7), ×8, 21 cm⁻¹, 2.8 km/s, 9.6 ps, 2.9%; branch 3 at q = (1/13, 0, 0), ×4, 15 cm⁻¹, 3.2 km/s, 13 ps, 2.9%; branch 1 at q = (1/13, 1/13, 0), ×4, 9 cm⁻¹, 1.4 km/s, 70 ps, 2.6%; branch 1 at q = (0, 0, 1/7), ×2, 7 cm⁻¹, 1.3 km/s, 120 ps, 2.6%; branch 2 at q = (0, 0, 1/7), ×2, 7 cm⁻¹, 1.3 km/s, 120 ps, 2.6%; branch 3 at q = (1/13, 1/13, 1/7), ×8, 24 cm⁻¹, 2.6 km/s, 9.0 ps, 2.1%; branch 1 at q = (1/13, 0, 1/7), ×8, 10 cm⁻¹, 1.4 km/s, 27 ps, 2.1%. The modes nearest Γ also stand for the longer waves that the mesh misses, so their shares, and those of the lowest frequencies, depend on the mesh. The four-phonon rates are sampled at random, so the lifetime and share of a mode that is scattered mostly that way can be far off.", "It would be 42% higher without four-phonon scattering, the same with one isotope of each element, and 1% lower by relaxation times, which treat every collision as resisting the flow. Tunnelling between modes gives 28% of it, or 0.16 W/(m K), which is left out of the shares of the heat above. Our own correction for the longest sound waves, which phono3py's mesh samples poorly, gives 9% of the conductivity. In grains of 100 nm, whose walls scatter every phonon, it is 0.48 W/(m K), or 86% as much. That includes 0.16 W/(m K) of tunnelling, which was calculated again with the walls' scattering added to the modes' widths. Of the heat in those grains, tunnelling aside, half is carried below 31 cm⁻¹ and nine tenths below 99, and the lowest three branches carry 63%. With tunnelling, the conductivity within such a grain is 0.49 W/(m K) along a, 0.49 along b and 0.46 along c. Tunnelling isn't calculated again for the mean values without four-phonon scattering and with one isotope of each element, but is held at 0.16 W/(m K).", "By the fitted force constants, the lowest optical mode at Γ is 48 cm⁻¹, moving the atoms mostly perpendicular to c, with 96% of its kinetic energy on Rb (96% on Rb2); and the lowest mode of the waves that double the cell, at Z, is 18 cm⁻¹, moving the atoms mostly perpendicular to c, with 69% of its kinetic energy on Rb (56% on Rb2 and 13% on Rb1) and 27% on Te. Under 40 cm⁻¹ the fit can be off by tens of cm⁻¹, and can hide a weak instability. A mode can be low because its atoms are heavy, so these shares needn't show which atom is held most loosely.", "At 600 K its phonons are strongly damped. Heat then also shifts their frequencies, which is left out, and can change the value by a third or more.", "A separate calculation of its harmonic spectrum, by frozen waves, found no imaginary mode at its own wavevectors."]}, "run_times": {"this_property": ["Drawing of randomly displaced supercells: 1 s on 4 vCPUs (AMD EPYC).", "r²SCAN+rVV10 single point, 82 runs: from 5 s (27 atoms, 2×2×2 k-mesh) to 37 s (45 atoms, 6 k-points) on 16 vCPUs, summing to 23 min.", "r²SCAN+rVV10 single point, 8 runs: from 25 s to 40 s (both of those: 36 atoms, 4 k-points) on 4 vCPUs (Intel Xeon), summing to 4.2 min.", "r²SCAN DFPT permittivity and Born charges with their ground state (9 atoms, 72 k-points, further k-points of its own for the field's response): 26 s on 16 vCPUs (Intel Xeon).", "phono3py and FourPhonon, phonon Boltzmann transport with three-phonon scattering and randomly sampled four-phonon processes, after a fit of force constants to given forces (9 atoms, 1,183 three-phonon q-points): 2.4 min on 16 vCPUs (Intel Xeon).", "Together these used 7.1 vCPU-hours."]}}